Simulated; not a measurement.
{"formula": "NaLuGeO4", "space_group": "Pnma", "property": "large polarons", "method": {"name": "r²SCAN, by Fröhlich's model and Feynman's solution of it, from the band masses, the Born charges and the vibrations at Γ", "program": "dft", "known_error": "In our tests on six simple semiconductors and halides, the electrons' coupling lay within 20% of the value that follows from measurements in five (listed by Devreese, arXiv:cond-mat/0004497) and was half of it in CuCl (whose measured phonon we took from memory), and holes, edges of d or f bands and compounds of Pb, Bi or Po weren't tested."}, "notes": ["r²SCAN puts lutetium's filled 4f level too high, which may make the holes too heavy. In our tests on 66 wide-gap oxides of Lu, their conductivity mass in r²SCAN was typically 1.5 times that on HSE06's bands, and in 20 it was over twice that.", "Masses are in electron masses, at the polar phonons' energy from each band edge, and α is the Fröhlich coupling. The model leaves out short-range forces, which can trap a carrier whatever its α.", "The remaining notes are on the crystal's structure and ground state.", "The gap in r²SCAN is typically 20 to 30% too narrow, by our tests."], "caution": "Some of these results are doubtful; see the notes after them.", "structure": {"cell": {"a": 11.248, "b": 6.337, "c": 5.233}, "sites": [["Na", "4a", 0, 0, 0], ["Lu", "4c", 0.2233, 0.25, 0.4957], ["Ge", "4c", 0.4023, 0.25, 0.0531], ["O", "4c", 0.047, 0.25, 0.3278], ["O", "4c", 0.3891, 0.25, 0.7245], ["O", "8d", 0.1753, 0.5401, 0.7092]], "relaxed_in": "r²SCAN", "starting_structure": "a calculated one from the Materials Project"}, "values": {"electron_frohlich_coupling": 1.96, "electron_polaron_binding_meV": 127, "electron_polaron_mass_m_e": 0.61, "hole_frohlich_coupling": 6.95, "hole_polaron_binding_meV": null, "hole_polaron_mass_m_e": null, "mean_longitudinal_polar_phonon_meV": 63}, "ground_state": {"method": "r²SCAN", "program": "dft", "energy_above_hull_meV_per_atom": 0, "magnetic_order": "none"}, "notes_on_the_results": {"notes": ["ε∞ is 3.12 and ε₀ is 8.33, and 1/ε∞ − 1/ε₀, as a mean over directions, is 0.199. The longitudinal polar modes that screen most lie between 33 and 104 meV. One mean stands for them only roughly.", "Electrons, at Γ: the conductivity mass is 0.42, and α uses ⟨√m⟩² = 0.42. Summed over the polar modes, α is 1.96, and with a mean phonon of 63 meV the length √(ħ/2mω) is 12.0 Å. The polaron is bound by 127 meV, and its mass is 0.61.", "Holes, at Γ: the conductivity mass is 4.4, and α uses ⟨√m⟩² = 5.4. Summed over the polar modes, α is 6.95, and with a mean phonon of 63 meV the length √(ħ/2mω) is 3.3 Å. The polaron is bound by 508 meV, and its mass is 180. With the band's anisotropy, the coupling is taken to add to the polaron's mass as α = 8.35 would in a round band. By direction and band, the masses run from about 2.4 to 14 or more, so one mass stands for them only roughly. The polaron's binding and mass count as no value, since so strongly coupled a carrier may well trap itself and hop, which a large polaron's model doesn't describe."]}, "run_times": {"this_property": ["r²SCAN DFPT Γ-point phonons, permittivity and Born charges with their ground state (28 atoms, 24 k-points, further k-points of its own for the field's response): 2.4 min on 16 vCPUs (Intel Xeon).", "r²SCAN single point with band energies (28 atoms, 24 k-points, bands at 56 k-points): 8 s on 16 vCPUs (AMD EPYC).", "r²SCAN single point with band energies, 3 runs (28 atoms, 24 k-points): from 18 s (bands at 8 k-points) to 23 s (bands at 7 k-points) on 4 vCPUs, summing to 61 s.", "Together these used 44 vCPU-minutes."]}}